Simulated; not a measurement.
{"formula": "La12Co6Ni", "space_group": "Im-3", "property": "magnetic ordering temperature, exchange couplings and magnons", "method": {"name": "r²SCAN linear response, with a classical Monte Carlo", "program": "The DFT code and UppASD 6.0.2"}, "notes": ["The spins are turned slightly, with all the electrons free to relax, and the energy is mapped on E = −Σ J e·e over pairs of unit vectors, so a positive J favours parallel spins.", "The model leaves out anisotropy, which can hold a collinear order against a small gain.", "The Curie–Weiss temperature is much rougher than an ordering temperature, and can have the wrong sign where couplings compete.", "A coupling's neighbours are the number of such pairs that an atom of its first site has, on average.", "The remaining notes are on the crystal's structure and ground state.", "r²SCAN puts the magnetic metals Cr, Fe and Co too low in energy beside many of their compounds, so one that has been made can seem unstable, most of all where that element is among its competing phases.", "r²SCAN can give a metal moments that are too large, or that the real one lacks, and can choose the wrong order."], "caution": "Some of these results are doubtful; see the notes after them.", "values": {"curie_temperature_K": null, "mean_field_temperature_K": null, "curie_weiss_temperature_K": 206, "model_keeps_the_order": false, "magnon_bandwidth_meV": null, "mean_spins_with_what_they_induce_μB": {"Co": 0.6}, "chief_couplings": [{"pair": "Co–Co", "distance_Å": 2.28, "neighbours": 1, "spins": "parallel", "J_meV": 81.9}, {"pair": "Co–Co", "distance_Å": 4.05, "neighbours": 4, "spins": "67% opposed", "J_meV": -2.4}, {"pair": "Co–Co", "distance_Å": 6.27, "neighbours": 4, "spins": "67% opposed", "J_meV": 2.8}, {"pair": "Co–Co", "distance_Å": 6.45, "neighbours": 8, "spins": "67% opposed", "J_meV": -2.5}, {"pair": "Co–Co", "distance_Å": 8.04, "neighbours": 8, "spins": "67% opposed", "J_meV": -1.0}, {"pair": "Co–Co", "distance_Å": 10.05, "neighbours": 6, "spins": "parallel", "J_meV": {"from": -2.4, "to": -0.1}}]}, "structure": {"cell": {"a": 10.051}, "sites": [["La", "24g", 0, 0.1893, 0.3047], ["Co", "12e", 0.1135, 0, 0.5], ["Ni", "2a", 0, 0, 0]], "relaxed_in": "r²SCAN", "starting_structure": "a guess, made by putting other elements into a known structure and scaling its cell"}, "ground_state": {"method": "r²SCAN", "program": "dft", "energy_above_hull_meV_per_atom": 130, "magnetic_order": "ferrimagnetic", "kind_of_order_is_decided_in_this_method": false}, "notes_on_the_results": {"notes": ["In this calculation it is a metal. The moments on La (0.15 μB) and Ni (0.10 μB) count as induced, and not as spins. Induced moments are by Hirshfeld's partitioning. The spins of some of Co are given the atoms' own moments, by Hirshfeld's partitioning, since the DFT code's figure for the moment that turns with each is much smaller, or of the other sign. The magnons depend on that choice, and are rough.", "All of one atom's couplings add up to: Co +84.1 meV. In such a sum each counts as positive where it favours this order. The model fades them out between 12 and 24 Å, and each sum is of the faded ones, though the chief couplings are given whole. Pairs that the crystal's symmetry relates have different couplings in this order, which no Heisenberg model on a rigid lattice would give. The couplings are therefore averaged, and then add up to: Co +82.3 meV. In the model, parallel spins lie 16 meV per spin above this order, with the structure held.", "Cooled in UppASD, the model ends in a spiral or canted state, 6.5 meV per spin below this order. That gain is 13.6% of the cooled state's energy. In that state the Co–Co pairs at 6.27 Å that are opposed in this order have a mean cosine of +0.04, and the Co–Co pairs at 6.45 Å that are parallel in this order have a mean cosine of −0.46. That is for the averaged couplings. With those that were calculated, a small turn lowers this order's energy markedly, so a canted state or another order may lie lower.", "In a classical Monte Carlo (UppASD) the cooled state orders at 43 K, against 369 K in mean field. Since that state isn't the collinear order that was calculated, neither of its temperatures is given as a value. Couplings from small turns may not hold so far from the calculated order, so they suggest only that turning some spins would lower it. Moments this small change their size as they turn, which the model leaves out, so the temperatures may be wrong by a factor of two or more. In a ferrimagnet the Curie–Weiss temperature describes only the susceptibility far above the transition, and says little about the transition itself.", "The response is on a k-mesh of 216 points, with a smearing of 0.1 eV.", "A metal's distant couplings converge slowly. In our test on 142 metals of up to 16 atoms, by the force theorem, a k-mesh 1.5 times as fine, with the couplings faded out by 36 Å, changed the mean-field temperature by a median 1%. It changed those stiffnesses and magnon speeds that we would give as values by a median 3%, and one in ten by over 14%, and it reversed the order's stability against small turns in 9 of the metals.", "The remaining notes are on the crystal's structure and ground state.", "The magnetic order is undecided, since the lowest states are too close to rank with confidence.", "A non-collinear magnetic order, of which none was calculated, is likely to be lower."]}, "run_times": {"this_property": ["r²SCAN single point (19 atoms, 3×3×3 k-mesh, spin-polarised, light settings): 56 s on 4 vCPUs (Intel Xeon).", "r²SCAN single point with exchange couplings (19 atoms, 6×6×6 k-mesh, spin-polarised): 33 min on 16 vCPUs (Intel Xeon).", "UppASD, classical Heisenberg Monte Carlo temperature scan with the model's ground state (6 spins and 2,067 couplings per cell, supercells of some thousands of spins): 6.8 min on 2 vCPUs (Intel Xeon).", "Together these used 9.1 vCPU-hours."]}}